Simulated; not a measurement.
{"formula": "K3DyAs2S8", "space_group": "C2/c", "property": "band gap under pressure", "method": {"name": "r²SCAN+rVV10, from cells of slightly less and more volume with the shape and atoms relaxed, at 0 K", "program": "our DFT code", "known_error": "In our tests of r²SCAN on nine mostly stiff crystals without moments, the gap's dE/d ln V was on average 1.0 eV from the measured one and its dE/dP 7 meV per GPa, though a soft crystal's error per GPa can be many times that; none of those tests used our PAW files with 4f in the core."}, "notes": ["With 4f held in the core, the band edges are those of the other electrons, and the real crystal may have a 4f level between them.", "The remaining notes are on the crystal's structure and ground state.", "Dy is calculated as trivalent, with its 4f electrons held in the core, so their moment and levels are left out. Its PAW file is pslibrary's, regenerated with an added f projector that was set by agreement with VASP.", "The gap in r²SCAN+rVV10 is usually too narrow, but the 4f levels that are left out, above all Pr's and Tb's, can really lie inside a wide gap, and make the real one narrower still."], "structure": {"cell": {"a": 10.313, "b": 18.511, "c": 8.742, "beta": 116.7}, "sites": [["K", "4a", 0, 0, 0], ["K", "4e", 0, 0.236, 0.25], ["K", "4e", 0, 0.4938, 0.25], ["Dy", "4e", 0, 0.7436, 0.25], ["As", "8f", 0.2193, 0.3778, 0.1012], ["S", "8f", 0.0129, 0.3559, 0.5219], ["S", "8f", 0.1793, 0.176, 0.6512], ["S", "8f", 0.2004, 0.1732, 0.064], ["S", "8f", 0.2464, 0.0085, 0.8741]], "relaxed_in": "r²SCAN+rVV10", "starting_structure": "a calculated one from the Materials Project"}, "values": {"gap_slope_with_pressure_meV_per_GPa": -56.3, "gap_slope_with_log_volume_eV": 1.04, "least_direct_gap_slope_with_log_volume_eV": 1.11, "hydrostatic_bulk_modulus_GPa": 18.4}, "ground_state": {"method": "r²SCAN+rVV10", "program": "our DFT code", "energy_above_hull_meV_per_atom": 0, "band_gap_eV": 2.01, "magnetic_order_without_4f_moments": "none"}, "notes_on_the_results": {"notes": ["With 2% less and more volume (steps of 0.02 in ln V), and the shape and atoms relaxed, the pressure changes by +0.39 and −0.34 GPa, which is a bulk modulus of 18.4 GPa. Each 1% of volume changes a by 0.21%, b by 0.48% and c by 0.42%, and the angles too.", "The r²SCAN+rVV10 gap changes by −21 meV when squeezed and by +21 meV when stretched, so dE/d ln V is 1.04 eV and dE/dP is −56.3 meV per GPa.", "The least direct gap changes by −22 meV when squeezed and by +22 meV when stretched, so its dE/d ln V is 1.11 eV and its dE/dP is −60.3 meV per GPa."]}, "run_times": {"this_property": ["Our DFT code, r²SCAN+rVV10 relaxation in a fixed cell, 7 runs (28 atoms, 48 k-points): from 25 s (1 step) to 59 s (6 steps) on 16 vCPUs, summing to 5.7 min.", "Our DFT code, r²SCAN+rVV10 single point with band energies, 3 runs (28 atoms, 16 k-points, bands at 39 k-points): 18 to 26 s each on 16 vCPUs (AMD EPYC), summing to 64 s.", "Together these used 1.8 vCPU-hours."]}}